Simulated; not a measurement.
{"formula": "Rb3Li2GaMo4O16", "space_group": "I-42d", "property": "lattice thermal conductivity", "of": {"temperature_K": 600}, "method": {"name": "the phonons' Boltzmann equation with three-phonon, four-phonon and isotope scattering, and wave-like tunnelling between branches, on forces from r²SCAN", "program": "The DFT code, phono3py 4.13 and FourPhonon 1.3, with our own scripts for the force constants", "known_error": "In our tests near 300 K, some in PBEsol, crystals that were too anharmonic for this method or had imaginary modes came out at 0.3 to 4 times the measured value."}, "notes": ["An element's sites are numbered in the order in which the structure lists them.", "Wavevectors q are in the reciprocal axes of the conventional cell.", "The remaining notes are on the crystal's structure and ground state.", "In a wide-gap oxide of Ti, V, Nb, Ta, Mo or W, the gap in r²SCAN is typically 0 to 15% below the measured edge of absorption, by our tests."], "caution": "Some of these results are doubtful; see the notes after them.", "values": {"conductivity_W_per_m_K": null}, "structure": {"cell": {"a": 11.818, "c": 11.908}, "sites": [["Rb", "4a", 0, 0, 0], ["Rb", "8d", 0.3634, 0.25, 0.125], ["Li", "8d", 0.8756, 0.25, 0.125], ["Ga", "4b", 0, 0, 0.5], ["Mo", "16e", 0.1048, 0.1427, 0.2699], ["O", "16e", 0.0297, 0.6472, 0.0417], ["O", "16e", 0.0619, 0.6918, 0.4354], ["O", "16e", 0.0754, 0.6005, 0.6608], ["O", "16e", 0.1644, 0.2217, 0.9733]], "relaxed_in": "r²SCAN", "starting_structure": "a measured one from the Crystallography Open Database"}, "ground_state": {"method": "r²SCAN", "program": "dft", "energy_above_hull_meV_per_atom": 9, "magnetic_order": "none"}, "notes_on_the_results": {"notes": ["The conductivity isn't settled, since at 600 K the calculated widths of its phonons are on average 20.6% of their frequencies, counting none as over 100%, and we trust this perturbation theory only up to 8%. Without four-phonon scattering, whose calculated rates are unsure once they are so high, the mean width would be 8.6%. The fitted force constants give no imaginary phonon.", "The solution itself came to 0.67 W/(m K), as a mean over directions. That and the figures below may be far off, and count as no values. In our tests, crystals that were too anharmonic mostly came out at 0.4 to 0.9 times their measured conductivities, but CuI at 4 times. The force constants were fitted to the forces in 36 randomly displaced supercells, with Born charges found by perturbation theory with r²SCAN.", "By direction, the solution came to 0.65 W/(m K) in the plane of a and b, and 0.72 along c.", "The heat capacity is 2.36 MJ/(m³ K). In displacements as large as classical thermal motion's, the cubic forces are 22% of the harmonic ones. The strongest bonds set that figure, which says little of a loosely held atom. Over all the modes, most of which carry little heat, the phonons' widths are on average 20.6% of their frequencies, and would be 8.6% without four-phonon scattering. Four-phonon collisions make 47% of the scattering of those that carry the heat.", "Half of the heat is carried by phonons below 32 cm⁻¹, and nine tenths below 347, in a spectrum that reaches 962 and whose widest gap runs from 487 to 783. Half is carried by free paths of over 0.72 nm, in modes that hold 1.0% of the heat capacity. Half is carried by phonons that are faster than 1.3 km/s, and half by those that live longer than 0.59 ps. These medians follow whichever modes still carry the heat, so more scattering can raise them.", "By frequency, in steps of 100 cm⁻¹ from zero, the shares of the heat are 71, 5, 9, 8, 2, 0, 0, 1 and 4%, with 1% above 900. By branch, counted from the lowest at each wavevector, the first 6 carry 22, 19, 9, 3, 2 and 4%, and the other 150 together 42%.", "These are the 8 modes with the largest shares of the heat on this mesh of 250 wavevectors, each with its number of equivalent wavevectors, its frequency, speed and lifetime, and their joint share: branch 3 at q = (1/5, 0, 0), ×4, 17 cm⁻¹, 3.0 km/s, 2.1 ps, 3.9%; branch 2 at q = (1/5, 0, 0), ×4, 12 cm⁻¹, 2.1 km/s, 3.5 ps, 3.3%; branch 1 at q = (1/5, 0, 0), ×4, 12 cm⁻¹, 2.0 km/s, 3.6 ps, 3.0%; branch 3 at q = (0, 0, 1/5), ×2, 20 cm⁻¹, 3.4 km/s, 2.1 ps, 2.6%; branch 1 at q = (1/5, 0, 1/5), ×8, 13 cm⁻¹, 1.6 km/s, 2.9 ps, 2.5%; branch 2 at q = (1/5, 1/5, 1/5), ×8, 18 cm⁻¹, 1.8 km/s, 2.1 ps, 2.2%; branch 2 at q = (1/5, 0, 1/5), ×8, 16 cm⁻¹, 2.0 km/s, 1.5 ps, 2.0%; branch 1 at q = (2/5, 1/5, 1/5), ×16, 22 cm⁻¹, 1.6 km/s, 1.4 ps, 2.0%. The modes nearest Γ also stand for the longer waves that the mesh misses, so their shares, and those of the lowest frequencies, depend on the mesh. The four-phonon rates are sampled at random, so the lifetime and share of a mode that is scattered mostly that way can be far off.", "It would be 11% higher without four-phonon scattering, the same with one isotope of each element, and the same by relaxation times. Tunnelling between modes gives 90% of it, or 0.61 W/(m K), which is left out of the shares of the heat above. In grains of 100 nm, whose walls scatter every phonon, it is 0.67 W/(m K), or 100% as much. That includes 0.61 W/(m K) of tunnelling, which was calculated again with the walls' scattering added to the modes' widths. Of the heat in those grains, tunnelling aside, half is carried below 33 cm⁻¹ and nine tenths below 351, and the lowest three branches carry 48%. With tunnelling, the conductivity within such a grain is 0.65 W/(m K) along a, 0.65 along b and 0.72 along c. Tunnelling isn't calculated again for the mean values without four-phonon scattering and with one isotope of each element, but is held at 0.61 W/(m K).", "By the fitted force constants, the lowest optical mode at Γ is 23 cm⁻¹, with 39% of its kinetic energy on Mo, 37% on Rb (37% on Rb2) and 23% on O; and the lowest mode of the waves that double the cell, at q = (1/2, 1/2, 0), is 23 cm⁻¹, moving the atoms mostly perpendicular to c, with 35% of its kinetic energy on Mo, 26% on O (10% on O3), 25% on Rb (22% on Rb2) and 13% on Ga. Under 40 cm⁻¹ the fit can be off by tens of cm⁻¹, and can hide a weak instability. A mode can be low because its atoms are heavy, so these shares needn't show which atom is held most loosely.", "At 600 K its phonons are strongly damped. Heat then also shifts their frequencies, which is left out, and can change the value by a third or more. The widths and the four-phonon share may be too high, and the conductivity too low, since the crystal has stiff bonds, with phonons up to 962 cm⁻¹, and where such bonds swing, as in a molecular ion, this method can overstate four-phonon scattering.", "A separate calculation of its harmonic spectrum, by frozen waves, found no imaginary mode at its own wavevectors."]}, "run_times": {"this_property": ["Drawing of randomly displaced supercells: 3 s on 4 vCPUs (AMD EPYC).", "r²SCAN single point, 40 runs: from 8 s (156 atoms, 1 k-point) to 75 s (260 atoms, 1 k-point) on 16 vCPUs, summing to 16 min.", "r²SCAN DFPT permittivity and Born charges with their ground state (52 atoms, 16 k-points, further k-points of its own for the field's response): 57 s on 16 vCPUs (Intel Xeon).", "phono3py and FourPhonon, phonon Boltzmann transport with three-phonon scattering and randomly sampled four-phonon processes, after a fit of force constants to given forces (52 atoms, 250 three-phonon q-points): 15 min on 16 vCPUs (Intel Xeon).", "Together these used 8.7 vCPU-hours."]}}